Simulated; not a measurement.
{"formula": "MgCdSe2", "space_group": "R3m", "property": "point defect", "of": {"defect": "Cd on Se's site", "site": ["Se", "3a", 0, 0, 0.8768]}, "method": {"name": "HSE06 supercell at one k-point, with the atoms held where r²SCAN+rVV10 left them after a search in PBEsol, and corrected for its size", "program": "VASP 6.6.1, with our DFT code for the band gap and the permittivities, and pydefect 0.10.1 for the correction"}, "notes": ["Charges from +4 to −4 were calculated, in a supercell of 48 atoms whose images lie 11.3 Å apart. There, at one mean-value k-point, away from Γ, VASP relaxed 33 defect structures with PBEsol, and then, with r²SCAN+rVV10, the best at each charge that the defect held. A relaxation stops, often at its first step in the second functional, once it is predicted to gain under 4 meV more in the first or 8 meV in the second, and that gain is counted. One that runs out of steps may have up to 50 meV left. The size correction (after Kumagai and Oba) uses a static permittivity of 7.9 to 8.1 by axis. Of two sites it is on the one that is lowest at a charge of −4, by 1.51 eV in PBEsol. Its other charges were started only there, and on another site its levels may differ.", "VASP then ran HSE06 on six of the defect's structures and on the perfect cell, with the atoms held. Those are the states that were stable in r²SCAN or might become so, and the hybrid hasn't tested any other charge. The valence-band top is the perfect cell's highest level, moved by r²SCAN's step from its k-point to the true top, and the gap of 2.3 eV is HSE06's by our DFT code.", "The remaining notes are on the crystal's structure and ground state.", "The gap in r²SCAN+rVV10 is typically 20 to 30% too narrow, by our tests."], "caution": "Some of these results are doubtful; see the notes after them.", "structure": {"cell": {"a": 4.256, "c": 20.802}, "sites": [["Mg", "3a", 0, 0, 0], ["Cd", "3a", 0, 0, 0.4979], ["Se", "3a", 0, 0, 0.3709], ["Se", "3a", 0, 0, 0.8768]], "relaxed_in": "r²SCAN+rVV10", "starting_structure": "a calculated one from the Alexandria database"}, "values": {"host_band_gap_eV": 2.31, "stable_charges": [3, 2, 0], "further_charges_may_be_stable": true, "transition_levels": [{"charges": "+3/+2", "above_valence_band_eV": 0.03, "below_conduction_band_eV": 2.28}, {"charges": "+2/0", "above_valence_band_eV": 1.62, "below_conduction_band_eV": 0.69}]}, "ground_state": {"method": "r²SCAN+rVV10", "program": "our DFT code", "energy_above_hull_meV_per_atom": 15, "magnetic_order": "none"}, "notes_on_the_results": {"notes": ["As the Fermi level rises through the gap, the defect's charge goes from +3 to +2, then 0. (+3/+2) lies 0.03 eV above the valence-band top and 2.28 eV below the conduction-band bottom. (+2/0) lies 1.62 eV above the valence-band top and 0.69 eV below the conduction-band bottom. It takes more than one electron at once, but there the charge +1 lies 0.02 eV higher, so near that a negative U isn't shown. No negative state was found to be stable in the gap (though the crossing (0/−1) lies only 0.31 eV inside the conduction band).", "Counting from the valence-band top, the study from r²SCAN+rVV10's energies, in the same gap, has (+2/+1) at 1.42 eV; (+1/0) at 1.49 eV.", "At a charge of 0, it has 2 Cd at 2.73 to 2.85 Å, 1 Mg at 2.90 Å and 2 Se at 2.98 to 3.31 Å, where Se had 1 Mg at 2.56 Å and 3 Cd at 2.63 Å (of which 1 Cd is now 3.35 Å away), and lies 1.3 Å off the site, and 2 Cd atoms have moved 0.8 to 0.9 Å off their sites. At a charge of +2, it has 2 Cd at 2.83 to 2.86 Å, 3 Se at 2.98 to 3.14 Å and 1 Mg at 3.01 Å, where Se had 1 Mg at 2.56 Å and 3 Cd at 2.63 Å (of which 1 Cd is now 4.64 Å away), and lies 1.6 Å off the site. At a charge of +3, with one unpaired electron and 54% of the atoms' spin on one Cd and one Se, it has 3 Se at 2.80 Å, 2 Cd at 3.05 to 3.09 Å and 1 Mg at 3.34 Å, where Se had 1 Mg at 2.56 Å and 3 Cd at 2.63 Å (of which 1 Cd is now 5.17 Å away), and lies 2.0 Å off the site, and one Mg atom has moved 0.7 Å away from the defect's site.", "That near the valence-band top, and at so high a charge, (+3/+2) may not lie in the gap at all, given the error of the correction for the cell's size.", "At a charge of +3 it has moved so far that it is really an interstitial beside a vacancy. Only the nearest neighbours are listed, so longer bonds may be left out.", "Another form of this crystal is 1 meV per atom lower, so this one may be unstable to a distortion that this supercell can't hold."], "on_the_method": {"known_error": "This sort of defect wasn't checked systematically, but donors' levels deeper than 0.1 eV were 0.3 eV from measured ones on average, and anion vacancies' 0.5 eV."}}, "run_times": {"this_property": ["Our DFT code, r²SCAN single point, 2 runs (4 atoms): 6 s (108 k-points) and 9 s (392 k-points) on 4 vCPUs (AMD EPYC).", "Our DFT code, r²SCAN single point with band energies, 3 runs (4 atoms): from 6 s (108 k-points, bands at 3 k-points) to 9 s (108 k-points, bands at 68 k-points) on 4 vCPUs, summing to 21 s.", "Our DFT code, HSE06 single point (4 atoms, 108 k-points): 11 s on 16 vCPUs (Intel Xeon).", "Our DFT code, r²SCAN DFPT Γ-point phonons, permittivity and Born charges with their ground state (4 atoms, 196 k-points, further k-points of its own for the field's response): 69 s on 4 vCPUs (Intel Xeon).", "pydefect, finite-size charge corrections, 42 runs: 1 to 3 s each on 4 vCPUs, summing to 89 s.", "Its runs, timed or not, include those on the perfect crystal, and the semilocal search for the defect's structures."]}}